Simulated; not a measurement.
{"material": "amorphous B₀.₉Al₀.₁O₁.₅ on monolayer MoS₂", "family": "amorphous insulators on monolayer channels", "design": {"channel": "MoS2", "host": "B", "guest": "Al", "share": 0.1, "nitrogen": 0}, "what": "one periodic stack of amorphous B₀.₉Al₀.₁O₁.₅ and monolayer MoS₂, with two interfaces", "formula": "Al6Mo12B52H8O91S24", "method": "A stack is periodic, with one perfect trigonal prismatic sheet of 12 formula units between the two faces of a film of the insulator. The film was melted and quenched alone by the learned potential PET-MAD, with every mass set to 25 u, and four hydrogens on each face, which extra anions balance (two H₂O in an oxide). Restraints kept it within 21 Å, the anions apart, and each hydrogen on an anion near its face. That potential, with D3's dispersion, laid the sheet on the film and set the stack's height. Then r²SCAN+rVV10 relaxed its atoms for up to about eight steps at Γ, and r²SCAN at one other k-point lined up the sheet and the film's middle by the potentials at their atoms. The insulator's edges are medians over 6 cells of the glass alone, which PET-MAD quenched and r²SCAN relaxed. They are from PBE0 with 1/ε∞ of exact exchange, in one snapshot of PET-MAD's zero-point and 300 K vibrations. The sheet is cut from the 2H crystal, as r²SCAN+rVV10 relaxes that. Its edges are the free sheet's in HSE06, each moved as spin–orbit coupling moves r²SCAN's. The code is our DFT code, but for the crystal, the spin–orbit shifts and the glass's ε∞, which are VASP's.", "check_against_measurements": {"summary": "This method failed its check, against 20 barriers for holes by photoemission on MoS₂ and WS₂ of one or more layers. A change of insulator was 1.31 eV off (root mean square), where 0.5 was allowed and predicting no change gives 1.28. The values were 1.0 eV off, and the worst, one each of TiO₂ and ZnO, 2.5 eV. Three changes of channel on silica were 0.95 eV off, against 0.57. Six conduction edges by internal photoemission were from 0.4 eV too low to 1.4 eV too high. These figures are from before hydrogen was tethered to the anions in the melt. The channel's gap, which the barrier for electrons subtracts, is unchecked, as are the density, the permittivity and the bonds.", "properties": {}}, "caveats": ["The barriers rest on the dipoles of the film's faces, which the potential and the assumed amount of hydrogen set, and the standard errors leave that out. The potential feels no long-range field, and nothing keeps a film unpolarised. So a stack's barriers are for the film's middle, between faces whose own can differ by 2 eV. An insulator that is grown on a sheet may meet it quite differently, and its screening of the sheet's gap isn't included.", "A stack has a gap if r²SCAN gives it over 0.3 eV at its one k-point. The others are averaged in, and the mean is unsound if they are the majority.", "By our own rule, a cell is partly crystallised if its cations' strongest Bragg peak is over half a perfect crystal's. Glassy ones have 0.15 to 0.4 of it, and some lie between.", "The hybrid's gaps of these glasses can miss those of real films by about 2 eV either way. Silica's is 9.9 eV against a measured 8.9 (Afanas'ev and Stesmans, 2000).", "The quick quench leaves defects in some films, such as molecules of water, or silicon with under four anions."], "this_stack": {"electron_barrier_ev": 4.793, "hole_barrier_ev": 3.152, "r2scan_gap_at_one_k_point_ev": 1.919}, "mean_of_all_stacks": {"electron_barrier_ev": 3.479, "hole_barrier_ev": 4.465, "percent_with_a_gap": 100.0}, "partly_crystallised": false, "strongest_bragg_peak_of_the_cations": 0.213, "closest_pair_across_without_hydrogen": {"atoms": "S–B", "angstrom": 2.98}, "hydrogens_on_no_anion": 0, "oxygens_with_two_or_more_hydrogens": 0, "quench_ps": 15.3, "structure_from_learned_potential": {"lattice_angstrom": [[11.0, 0.0, 0.0], [-5.5, 9.526, 0.0], [0.0, 0.0, 28.668]], "sites_fractional": [["Mo", 0.1669, 0.6795, 0.0529], ["S", 0.833, 0.3448, 0.9991], ["S", 0.8347, 0.3471, 0.1076], ["Mo", 0.3331, 0.0126, 0.053], ["S", 0.0012, 0.6801, 0.9988], ["S", 0.0011, 0.6796, 0.1074], ["Mo", 0.1667, 0.1787, 0.0526], ["S", 0.8345, 0.8467, 1.0], ["S", 0.8344, 0.8459, 0.1079], ["Mo", 0.3331, 0.5125, 0.0527], ["S", 0.9996, 0.1787, 0.9987], ["S", 0.0023, 0.1808, 0.1075], ["Mo", 0.5005, 0.8472, 0.0536], ["S", 0.1668, 0.5132, 0.9984], ["S", 0.167, 0.5137, 0.1069], ["Mo", 0.5006, 0.3457, 0.0524], ["S", 0.1666, 0.012, 0.9987], ["S", 0.1674, 0.0143, 0.1071], ["Mo", 0.6677, 0.6793, 0.0534], ["S", 0.3331, 0.3458, 0.9985], ["S", 0.3343, 0.3453, 0.1064], ["Mo", 0.8342, 0.0134, 0.0537], ["S", 0.5016, 0.6816, 0.9995], ["S", 0.5001, 0.679, 0.1072], ["Mo", 0.6672, 0.1796, 0.0536], ["S", 0.334, 0.8461, 0.999], ["S", 0.3326, 0.8464, 0.1074], ["Mo", 0.8345, 0.5127, 0.053], ["S", 0.501, 0.1784, 0.9987], ["S", 0.4996, 0.1804, 0.1072], ["Mo", 0.0015, 0.8462, 0.0535], ["S", 0.6681, 0.5136, 0.9985], ["S", 0.6667, 0.5118, 0.1071], ["Mo", 0.0007, 0.3462, 0.0529], ["S", 0.6673, 0.0136, 0.9996], ["S", 0.6674, 0.0135, 0.1081], ["B", 0.0621, 0.664, 0.7773], ["O", 0.8234, 0.4065, 0.3505], ["B", 0.8125, 0.2887, 0.372], ["O", 0.563, 0.5102, 0.4458], ["O", 0.076, 0.4514, 0.5974], ["B", 0.2302, 0.8294, 0.8864], ["O", 0.2308, 0.3938, 0.8845], ["O", 0.8908, 0.428, 0.2698], ["O", 0.858, 0.1911, 0.2718], ["B", 0.1502, 0.2737, 0.8617], ["O", 0.8333, 0.9953, 0.6475], ["B", 0.4629, 0.39, 0.468], ["O", 0.7631, 0.9094, 0.232], ["B", 0.4623, 0.7031, 0.6868], ["O", 0.8507, 0.5996, 0.3064], ["O", 0.2142, 0.2001, 0.8423], ["O", 0.8398, 0.2531, 0.4985], ["B", 0.4888, 0.2286, 0.6896], ["B", 0.023, 0.3852, 0.6368], ["B", 0.3431, 0.8407, 0.3031], ["B", 0.9429, 0.2219, 0.5041], ["O", 0.8353, 0.8129, 0.6023], ["B", 0.645, 0.1415, 0.6757], ["O", 0.1762, 0.4978, 0.425], ["B", 0.3865, 0.5042, 0.2123], ["B", 0.5721, 0.5521, 0.4013], ["O", 0.8865, 0.5633, 0.6977], ["B", 0.1691, 0.4531, 0.3813], ["O", 0.3752, 0.9029, 0.8842], ["O", 0.2078, 0.7839, 0.649], ["B", 0.39, 0.7323, 0.2169], ["O", 0.2076, 0.7709, 0.3223], ["B", 0.8544, 0.4726, 0.3085], ["O", 0.1793, 0.8978, 0.2087], ["O", 0.7784, 0.1642, 0.3504], ["O", 0.4477, 0.6469, 0.218], ["O", 0.1734, 0.5378, 0.3449], ["O", 0.0863, 0.064, 0.4242], ["O", 0.2911, 0.9319, 0.7372], ["B", 0.437, 0.0616, 0.629], ["O", 0.9443, 0.9173, 0.8907], ["O", 0.1353, 0.5164, 0.5041], ["B", 0.7813, 0.89, 0.2772], ["O", 0.4524, 0.3107, 0.7145], ["B", 0.6398, 0.3609, 0.5077], ["O", 0.3297, 0.3208, 0.453], ["O", 0.3977, 0.6435, 0.6451], ["O", 0.9314, 0.1266, 0.5351], ["O", 0.8026, 0.7793, 0.2913], ["O", 0.1392, 0.1152, 0.5217], ["O", 0.7791, 0.9758, 0.3115], ["O", 0.6074, 0.2231, 0.7019], ["Al", 0.9936, 0.5805, 0.8677], ["B", 0.0963, 0.1157, 0.2655], ["O", 0.1444, 0.322, 0.3699], ["O", 0.6054, 0.535, 0.7471], ["O", 0.5633, 0.1173, 0.224], ["O", 0.4445, 0.6022, 0.8953], ["B", 0.0348, 0.0944, 0.5505], ["O", 0.0653, 0.2881, 0.4737], ["O", 0.1052, 0.6438, 0.732], ["O", 0.4089, 0.9608, 0.279], ["B", 0.5803, 0.5135, 0.2511], ["O", 0.3477, 0.9709, 0.5974], ["B", 0.1305, 0.328, 0.2186], ["O", 0.4539, 0.4885, 0.3724], ["O", 0.0049, 0.0561, 0.7984], ["B", 0.0095, 0.8345, 0.8866], ["B", 0.0661, 0.8763, 0.2352], ["O", 0.5935, 0.7295, 0.5954], ["O", 0.7153, 0.7145, 0.8942], ["O", 0.9981, 0.5589, 0.8068], ["B", 0.8587, 0.1284, 0.6569], ["O", 0.4689, 0.4464, 0.221], ["B", 0.7021, 0.7073, 0.5923], ["O", 0.0341, 0.3689, 0.2273], ["Al", 0.2697, 0.7886, 0.7037], ["B", 0.9249, 0.3273, 0.2574], ["B", 0.4425, 0.4621, 0.3263], ["B", 0.2484, 0.6703, 0.3306], ["B", 0.7927, 0.5456, 0.6634], ["O", 0.9757, 0.8527, 0.3723], ["O", 0.4101, 0.1563, 0.6518], ["O", 0.0179, 0.0392, 0.5934], ["O", 0.7934, 0.0439, 0.8255], ["B", 0.4868, 0.9824, 0.2386], ["B", 0.2037, 0.9225, 0.77], ["O", 0.0259, 0.4546, 0.6781], ["B", 0.9336, 0.1047, 0.8257], ["B", 0.0305, 0.9597, 0.398], ["O", 0.7334, 0.9349, 0.8989], ["B", 0.3739, 0.4655, 0.8898], ["O", 0.0119, 0.2204, 0.8544], ["O", 0.4618, 0.1437, 0.8675], ["O", 0.8416, 0.2953, 0.4181], ["B", 0.7316, 0.494, 0.5808], ["O", 0.2495, 0.6792, 0.2177], ["O", 0.1116, 0.1967, 0.228], ["O", 0.1665, 0.6899, 0.8863], ["O", 0.0687, 0.9816, 0.2613], ["O", 0.9553, 0.7445, 0.2353], ["B", 0.7997, 0.8569, 0.8946], ["O", 0.3115, 0.3765, 0.3071], ["B", 0.0008, 0.5465, 0.6991], ["B", 0.7915, 0.2959, 0.4619], ["O", 0.2221, 0.0474, 0.7913], ["O", 0.6856, 0.5849, 0.5727], ["Al", 0.1673, 0.1957, 0.469], ["B", 0.2507, 0.8293, 0.6043], ["B", 0.7094, 0.0096, 0.8654], ["Al", 0.1944, 0.5826, 0.5606], ["O", 0.6903, 0.33, 0.4675], ["B", 0.832, 0.6751, 0.2608], ["O", 0.6991, 0.5912, 0.6701], ["B", 0.1379, 0.0905, 0.8087], ["O", 0.4839, 0.8747, 0.2145], ["O", 0.5597, 0.513, 0.2986], ["O", 0.481, 0.3441, 0.7962], ["O", 0.8916, 0.4274, 0.8975], ["O", 0.7138, 0.5833, 0.2348], ["B", 0.4817, 0.0337, 0.874], ["O", 0.9726, 0.2423, 0.6394], ["B", 0.4494, 0.6538, 0.6004], ["O", 0.0981, 0.8005, 0.7891], ["O", 0.2042, 0.7427, 0.5677], ["B", 0.516, 0.3953, 0.7528], ["O", 0.3878, 0.7442, 0.3143], ["O", 0.1543, 0.9027, 0.8884], ["O", 0.7674, 0.1459, 0.6852], ["B", 0.8034, 0.1119, 0.3108], ["Al", 0.8244, 0.7142, 0.3459], ["Al", 0.4027, 0.2413, 0.8421], ["O", 0.1005, 0.1605, 0.3108], ["O", 0.9265, 0.6947, 0.881], ["B", 0.1873, 0.2892, 0.3295], ["O", 0.6968, 0.6539, 0.3855], ["B", 0.627, 0.6082, 0.7061], ["O", 0.5592, 0.0602, 0.6401], ["O", 0.7178, 0.3993, 0.5471], ["O", 0.7952, 0.4883, 0.6216], ["O", 0.4398, 0.3806, 0.8883], ["O", 0.5098, 0.3465, 0.505], ["B", 0.8926, 0.9505, 0.6148], ["O", 0.2515, 0.4251, 0.198], ["O", 0.3621, 0.6021, 0.5644], ["O", 0.6164, 0.0542, 0.8698], ["B", 0.13, 0.4423, 0.4686], ["O", 0.5777, 0.6969, 0.702], ["O", 0.4077, 0.7626, 0.7142], ["H", 0.6117, 0.124, 0.1952], ["H", 0.22, 0.748, 0.2125], ["H", 0.7483, 0.8349, 0.2109], ["H", 0.2528, 0.9946, 0.2081], ["H", 0.5484, 0.6482, 0.8957], ["H", 0.7799, 0.6756, 0.8886], ["H", 0.5372, 0.4313, 0.8981], ["H", 0.8755, 0.3389, 0.8859]]}, "structure_after_r2scan": {"lattice_angstrom": [[11.0, 0.0, 0.0], [-5.5, 9.526, 0.0], [0.0, 0.0, 28.668]], "sites_fractional": [["Mo", 0.1545, 0.6773, 0.0546], ["S", 0.8205, 0.3441, 0.0005], ["S", 0.8219, 0.3441, 0.1098], ["Mo", 0.3211, 0.0109, 0.0549], ["S", 0.9873, 0.6772, 0.0004], ["S", 0.9888, 0.6773, 0.1097], ["Mo", 0.1538, 0.1771, 0.0547], ["S", 0.8209, 0.8435, 0.0016], ["S", 0.8214, 0.8438, 0.1101], ["Mo", 0.3209, 0.5112, 0.055], ["S", 0.9868, 0.1767, 0.0002], ["S", 0.9883, 0.1783, 0.1095], ["Mo", 0.4883, 0.8446, 0.0551], ["S", 0.1547, 0.5108, 0.9999], ["S", 0.1535, 0.5109, 0.1089], ["Mo", 0.4883, 0.3436, 0.0554], ["S", 0.1542, 0.0104, 0.0002], ["S", 0.1543, 0.0117, 0.1092], ["Mo", 0.6541, 0.6767, 0.0556], ["S", 0.322, 0.3446, 0.0012], ["S", 0.3207, 0.3429, 0.1091], ["Mo", 0.8212, 0.011, 0.0554], ["S", 0.4889, 0.6784, 0.0009], ["S", 0.4871, 0.677, 0.1096], ["Mo", 0.6548, 0.1774, 0.0553], ["S", 0.3218, 0.8446, 0.0004], ["S", 0.321, 0.8439, 0.1092], ["Mo", 0.8215, 0.5106, 0.0553], ["S", 0.4884, 0.1774, 0.0006], ["S", 0.4876, 0.1769, 0.1099], ["Mo", 0.9881, 0.8437, 0.0553], ["S", 0.6543, 0.5101, 0.001], ["S", 0.6548, 0.51, 0.1099], ["Mo", 0.9877, 0.3442, 0.0546], ["S", 0.655, 0.0113, 0.0006], ["S", 0.6547, 0.0107, 0.1098], ["B", 0.0584, 0.6313, 0.7726], ["O", 0.8533, 0.447, 0.3508], ["B", 0.8268, 0.3184, 0.3679], ["O", 0.5799, 0.5412, 0.4453], ["O", 0.0386, 0.4444, 0.5862], ["B", 0.2073, 0.7738, 0.8824], ["O", 0.2188, 0.3268, 0.8979], ["O", 0.9214, 0.4674, 0.27], ["O", 0.9173, 0.2422, 0.2701], ["B", 0.1443, 0.2113, 0.8721], ["O", 0.7948, 0.9826, 0.6343], ["B", 0.472, 0.4233, 0.4665], ["O", 0.7987, 0.9441, 0.2291], ["B", 0.4398, 0.6503, 0.6924], ["O", 0.8863, 0.6416, 0.3068], ["O", 0.2179, 0.1532, 0.8485], ["O", 0.8415, 0.2705, 0.4947], ["B", 0.4485, 0.2106, 0.6932], ["B", 0.9923, 0.372, 0.6252], ["B", 0.368, 0.883, 0.3125], ["B", 0.9414, 0.2343, 0.4997], ["O", 0.8104, 0.7943, 0.5992], ["B", 0.5995, 0.1281, 0.6657], ["O", 0.1663, 0.507, 0.4186], ["B", 0.4362, 0.5742, 0.2127], ["B", 0.5976, 0.5841, 0.4005], ["O", 0.8739, 0.5427, 0.6954], ["B", 0.18, 0.4736, 0.3751], ["O", 0.3527, 0.8477, 0.8794], ["O", 0.2095, 0.7495, 0.6419], ["B", 0.4386, 0.7973, 0.2255], ["O", 0.2266, 0.8039, 0.3262], ["B", 0.8867, 0.5133, 0.3087], ["O", 0.2278, 0.9433, 0.2106], ["O", 0.791, 0.2013, 0.3414], ["O", 0.4987, 0.7138, 0.2246], ["O", 0.1939, 0.5659, 0.3398], ["O", 0.1203, 0.098, 0.4265], ["O", 0.279, 0.9038, 0.7293], ["B", 0.3733, 0.0494, 0.6306], ["O", 0.9163, 0.8533, 0.8935], ["O", 0.1468, 0.5382, 0.4983], ["B", 0.8214, 0.9322, 0.2744], ["O", 0.4187, 0.2795, 0.7264], ["B", 0.6391, 0.3715, 0.5031], ["O", 0.3367, 0.3708, 0.4547], ["O", 0.3769, 0.5785, 0.6517], ["O", 0.9224, 0.1289, 0.5275], ["O", 0.8487, 0.8275, 0.2915], ["O", 0.1484, 0.1484, 0.5244], ["O", 0.8146, 0.0202, 0.307], ["O", 0.5737, 0.2096, 0.6964], ["Al", 0.9712, 0.5261, 0.8607], ["B", 0.1369, 0.1691, 0.2545], ["O", 0.1677, 0.3488, 0.3616], ["O", 0.6138, 0.4923, 0.7523], ["O", 0.5897, 0.1779, 0.2395], ["O", 0.4185, 0.551, 0.9025], ["B", 0.025, 0.1003, 0.5467], ["O", 0.066, 0.3046, 0.4709], ["O", 0.0957, 0.6152, 0.7257], ["O", 0.4366, 0.0097, 0.2924], ["B", 0.6241, 0.5691, 0.2496], ["O", 0.2714, 0.9611, 0.6015], ["B", 0.183, 0.3989, 0.2165], ["O", 0.4831, 0.5201, 0.3702], ["O", 0.006, 0.0027, 0.8061], ["B", 0.9849, 0.7751, 0.8859], ["B", 0.1058, 0.9231, 0.231], ["O", 0.5661, 0.7083, 0.6011], ["O", 0.6907, 0.6453, 0.8987], ["O", 0.9828, 0.5211, 0.7991], ["B", 0.8196, 0.1168, 0.6414], ["O", 0.5155, 0.5116, 0.2184], ["B", 0.6746, 0.6876, 0.594], ["O", 0.086, 0.4362, 0.2292], ["Al", 0.2622, 0.7595, 0.6979], ["B", 0.9722, 0.3799, 0.2575], ["B", 0.4783, 0.5048, 0.3234], ["B", 0.2692, 0.7037, 0.3323], ["B", 0.7734, 0.5211, 0.6632], ["O", 0.0042, 0.8864, 0.3749], ["O", 0.3584, 0.1461, 0.6568], ["O", 0.989, 0.0198, 0.5849], ["O", 0.791, 0.989, 0.831], ["B", 0.5191, 0.0408, 0.2527], ["B", 0.2059, 0.8918, 0.7671], ["O", 0.0065, 0.4338, 0.6689], ["B", 0.9303, 0.0435, 0.8346], ["B", 0.0611, 0.9918, 0.4013], ["O", 0.7004, 0.8626, 0.9005], ["B", 0.361, 0.4135, 0.8999], ["O", 0.0054, 0.1528, 0.8658], ["O", 0.4567, 0.0964, 0.875], ["O", 0.8394, 0.3041, 0.414], ["B", 0.7129, 0.4811, 0.5802], ["O", 0.2976, 0.74, 0.2243], ["O", 0.164, 0.2666, 0.2213], ["O", 0.1428, 0.634, 0.8811], ["O", 0.0897, 0.0336, 0.2429], ["O", 0.0038, 0.7887, 0.2379], ["B", 0.7716, 0.7888, 0.8976], ["O", 0.3499, 0.4222, 0.3025], ["B", 0.9869, 0.5237, 0.6937], ["B", 0.7921, 0.3101, 0.4578], ["O", 0.2284, 0.0127, 0.7916], ["O", 0.6543, 0.5627, 0.5755], ["Al", 0.1835, 0.2296, 0.4718], ["B", 0.2202, 0.8168, 0.6004], ["B", 0.6921, 0.9476, 0.867], ["Al", 0.1764, 0.5847, 0.5579], ["O", 0.6909, 0.3448, 0.4626], ["B", 0.877, 0.7222, 0.2615], ["O", 0.6753, 0.559, 0.6728], ["B", 0.1429, 0.0462, 0.8136], ["O", 0.5284, 0.9405, 0.2279], ["O", 0.5989, 0.5625, 0.2971], ["O", 0.4929, 0.3096, 0.8056], ["O", 0.868, 0.3655, 0.8863], ["O", 0.7589, 0.6355, 0.2344], ["B", 0.4665, 0.9782, 0.8744], ["O", 0.9374, 0.2281, 0.6245], ["B", 0.4216, 0.6227, 0.6067], ["O", 0.1093, 0.7673, 0.7879], ["O", 0.182, 0.7452, 0.5602], ["B", 0.5104, 0.3589, 0.7619], ["O", 0.4136, 0.787, 0.3228], ["O", 0.1301, 0.846, 0.8873], ["O", 0.7268, 0.1385, 0.6668], ["B", 0.8394, 0.1558, 0.3057], ["Al", 0.8541, 0.7518, 0.3466], ["Al", 0.4109, 0.2068, 0.8513], ["O", 0.1487, 0.1987, 0.3015], ["O", 0.9029, 0.6365, 0.8776], ["B", 0.2241, 0.3265, 0.3223], ["O", 0.7249, 0.6849, 0.3858], ["B", 0.6093, 0.5621, 0.713], ["O", 0.4962, 0.0427, 0.6349], ["O", 0.7124, 0.401, 0.5432], ["O", 0.7757, 0.4699, 0.6201], ["O", 0.4462, 0.3491, 0.8962], ["O", 0.5104, 0.3609, 0.5], ["B", 0.8628, 0.9348, 0.6064], ["O", 0.3026, 0.5016, 0.1968], ["O", 0.3345, 0.5939, 0.571], ["O", 0.5982, 0.9921, 0.8677], ["B", 0.1313, 0.458, 0.4636], ["O", 0.5402, 0.6338, 0.7153], ["O", 0.3968, 0.7324, 0.7127], ["H", 0.6375, 0.1893, 0.2102], ["H", 0.2661, 0.8069, 0.2178], ["H", 0.7925, 0.8731, 0.2079], ["H", 0.2927, 0.0399, 0.2028], ["H", 0.5218, 0.5995, 0.9031], ["H", 0.7561, 0.609, 0.8905], ["H", 0.5435, 0.4248, 0.8988], ["H", 0.8415, 0.2788, 0.8706]]}, "definitions": "The barrier for holes is the channel's valence edge less the insulator's, and that for electrons is the insulator's conduction edge less the channel's. By our own rule, the glass's valence edge passes over one filled level for every 20 anions, which in oxides usually puts it 0.2 to 0.7 eV under the highest, and with nitrogen can put it further. Its conduction edge passes over up to as many empty levels that are spread over fewer than ten atoms.", "run_times": ["r²SCAN and HSE06 on the channel in our DFT code, 2 runs (3 to 12 atoms): 8 to 30 s each on 16 vCPUs (AMD EPYC, Intel Xeon).", "melt, quench and vibrations of the glass with PET-MAD, 6 runs (130 atoms): 1,109 to 1,446 s each on 4 vCPUs (Intel Xeon).", "r²SCAN relaxation of the glass in our DFT code, 6 runs (130 atoms): 233 to 2,054 s each on 16 vCPUs (AMD EPYC, Intel Xeon).", "levels of the glass in our DFT code, once with HSE06 and twice with dielectric-dependent PBE0, 6 runs (130 atoms): 219 to 491 s each on 16 vCPUs (AMD EPYC, Intel Xeon).", "melt and quench of the film with PET-MAD, 16 runs (157 atoms): 1,131 to 3,409 s each on 4 vCPUs (AMD EPYC, Intel Xeon).", "relaxation of the sheet on the film with PET-MAD and D3, 16 runs (193 atoms): 556 to 1,298 s each on 4 vCPUs (AMD EPYC).", "r²SCAN+rVV10 relaxation of the stack in our DFT code, 16 runs (193 atoms): 62 to 158 s each on 16 vCPUs (AMD EPYC, Intel Xeon)."]}